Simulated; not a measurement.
{"formula": "Rh3PdPt4", "space_group": "I4/mmm", "property": "magnetic ground state among collinear orders", "method": {"name": "r²SCAN", "program": "dft", "known_error": "On metals with no moment on V to Ni or in an f shell in our tests, it told rightly whether a magnet has a net moment or is an antiferromagnet in 4 of 7, gave moments to 7 of 18 that have no magnetic order, and made weak magnets' moments several times too large. Its competing phases and elements may have used any of our builds. Put on one zero, their energies agreed within 0.13 meV per atom in nine of ten, but about one magnetic run in fifty ended in another state."}, "notes": ["The moments are spins alone, and a site's is that within a sphere whose radius is about 0.4 of its atom's shortest bond.", "A label such as Rh1 counts that element's sites, in the structure's order.", "The values with spin–orbit coupling rest on a further run, with no atom moved and the spins started along c. All the others leave it out.", "The polarisation is averaged over about 0.1 eV.", "The magnetic orders were compared without spin–orbit coupling, which is strong on Rh, and can change which is lowest.", "r²SCAN can give a metal moments that are too large, or that the real one lacks, and can choose the wrong order."], "caution": "Some of these results are doubtful; see the notes after them.", "values": {"magnetic_order": "ferromagnetic", "kind_of_order_is_decided_in_this_method": true, "net_moment_μB_per_formula_unit": 4.07, "magnetisation_T": 0.4, "site_moments_μB": {"Rh1": 0.57, "Rh2": 0.94, "Pd": 0.31, "Pt": 0.36}, "spin_polarisation_at_fermi_level_percent": 17, "with_spin_orbit": {"sizes_of_spin_moments_μB": {"Rh": {"from": 0.43, "to": 0.71}, "Pd": 0.24, "Pt": 0.26}, "net_spin_moment_μB_per_formula_unit": 3.01}, "without_it_on_the_same_k_points": {"sizes_of_spin_moments_μB": {"Rh": {"from": 0.45, "to": 0.87}, "Pd": 0.28, "Pt": 0.32}, "net_spin_moment_μB_per_formula_unit": 3.64}, "list_of_orders": [{"order": "parallel spins", "energy_meV_per_magnetic_atom": 0}, {"order": "spins opposed in half of the Pt–Rh2 pairs at 2.74 Å (0.4 to 0.9 μB on Rh and 0.2 μB on Pt)", "energy_meV_per_magnetic_atom": 21}, {"order": "no moments", "energy_meV_per_magnetic_atom": 29}]}, "structure": {"cell": {"a": 3.882, "c": 15.636}, "sites": [["Rh", "2a", 0, 0, 0], ["Rh", "4e", 0, 0, 0.2502], ["Pd", "2b", 0, 0, 0.5], ["Pt", "8g", 0, 0.5, 0.1263]], "relaxed_in": "r²SCAN", "starting_structure": "a calculated one from the Alexandria database"}, "ground_state": {"method": "r²SCAN", "program": "dft", "energy_above_hull_meV_per_atom": 15}, "notes_on_the_results": {"notes": ["By their coarse meshes of k-points, the list's energies can be several meV off.", "This is the lowest state found from 20 collinear starts. The list's distances and energies, per Rh, are from rougher runs with fewer k-points, on the structure relaxed from parallel spins. With the two compared states relaxed and with the full k-points, the best other state lies 16.7 meV per Rh higher."]}}